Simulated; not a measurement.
{"formula": "Mg2Pd8Bi", "space_group": "C2/m", "property": "orbital make-up of the electronic states", "method": {"name": "r²SCAN, with Löwdin's projections of the states", "program": "our DFT code", "known_error": "In our tests on 61 crystals, our DFT code and VASP agreed within 0.05 eV on a centre and 1 point on a share nine times in ten, but another choice of orbitals often changes a share by 10 to 60% of itself, and typically moves a centre by 0.1 eV, or by 0.3 for an early metal's d and 0.7 for a metal's p."}, "notes": ["Our DFT code projects the states on free atoms' orbitals, made orthogonal by Löwdin's method, and our own script averages over energy, so counts and shares are approximate.", "A shell's centre is the mean energy of the middle 80% of its filled states, over all its element's atoms, and its marks are the means around their 10% and 90% points. Its count includes its share of the bonds, so a formally empty shell has one too.", "Energies are from the Fermi level, and states are counted down to −12 eV, or −17 for Bi 6s and Bi 6p. A shell may have gaps between its marks, so its centre is a mean and needn't be a level. Weight in a distant band can pull a mark far out, and the centre too.", "Densities of states are of both spins, and are converged to about 5%, except beside narrow peaks and in dips. Those at the Fermi level are averaged over about 0.1 eV, so beside a steep edge they take in its tail.", "The rest of the states lies in shells that aren't named, such as most elements' outer s, or in no orbital, as between the atoms. Most metals' empty p shells aren't projected on, so their neighbours' counts and shares take in part of that weight.", "These states are calculated without spin–orbit coupling, which would split Bi 6p."], "values": {"filled_shells": {"Pd 4d": {"electrons_per_atom": 9.5, "centre_eV": -2.64, "lower_mark_eV": -4.4, "upper_mark_eV": -1.0}, "Bi 6s": {"electrons_per_atom": 1.7, "centre_eV": -11.44, "lower_mark_eV": -12.4, "upper_mark_eV": -3.1}, "Bi 6p": {"electrons_per_atom": 3.1, "centre_eV": -4.34, "lower_mark_eV": -6.0, "upper_mark_eV": -1.0}}, "states_at_the_fermi_level_per_eV_per_atom": 0.35, "mean_states_per_eV_per_atom_in_ranges_from_the_fermi_level": {"−1.5 to 0 eV": 1.11, "−0.3 to 0 eV": 0.36, "0 to 0.3 eV": 0.39, "0 to 1.5 eV": 0.34}, "shares_at_the_fermi_level_percent": {"Pd 4d": 58, "Bi 6p": 11, "Bi 6s": 3, "the rest": 28}, "states_at_the_fermi_level_per_eV_per_atom_of_its_element": {"Pd 4d": 0.27, "Bi 6s": 0.11, "Bi 6p": 0.43}}, "structure": {"cell": {"a": 14.257, "b": 4.103, "c": 6.229, "beta": 104.86}, "sites": [["Mg", "4i", 0.279, 0, 0.3466], ["Pd", "4i", 0.0961, 0, 0.4636], ["Pd", "4i", 0.1805, 0, 0.916], ["Pd", "4i", 0.3503, 0, 0.7937], ["Pd", "4i", 0.4576, 0, 0.2754], ["Bi", "2a", 0, 0, 0]], "relaxed_in": "r²SCAN", "starting_structure": "a calculated one from the Alexandria database"}, "ground_state": {"method": "r²SCAN", "program": "our DFT code", "energy_above_hull_meV_per_atom": 26, "magnetic_order": "none"}, "notes_on_the_results": {"notes": ["Within 1.5 eV of the Fermi level the density of states, per eV and atom and averaged over about 0.1 eV, is highest (2.02) at the lower end of that range. Within 1.5 eV of the Fermi level it is lowest (0.27) at +1.25 eV."]}, "run_times": {"this_property": ["Our DFT code, r²SCAN single point with density of states (11 atoms, 486 k-points, 3,179-point k-mesh for the density of states): 71 s on 16 vCPUs (AMD EPYC)."]}}